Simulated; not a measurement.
{"formula": "C6H4F8N2P4", "space_group": "P-1", "property": "relaxed structure and formation energy", "method": {"name": "r²SCAN+rVV10", "program": "dft", "known_error": "On molecular and organic crystals with hydrogen in our tests, none with a Hubbard U, it put 14 formation energies 0.1 eV per atom below their measured enthalpies, and made volumes 5% too small, on average. Its competing phases and elements may have used any of our builds. Put on one zero, their energies agreed within 0.13 meV per atom in nine of ten, but about one magnetic run in fifty ended in another state."}, "notes": ["The hull is built from a list of measured and predicted phases of these elements, in the same method. Most of those were relaxed by a learned potential and then loosely by DFT, which in a few left the potential's cell as it was.", "The cohesive energy is relative to free atoms, and not to free molecules.", "An organic compound can lie far above the hull and still keep, since its bonds change only over high barriers.", "The groups are judged by their atoms' distances, and leave out bonds to metals.", "A label such as C1 counts that element's sites, in the structure's order.", "The formation energy is relative to graphite, H₂ molecules, black P (measured enthalpies usually start from red P or else from white P, which lies higher), N₂ molecules and F₂ molecules.", "Our list of phases has no other structure of this formula, so none was compared.", "In a crystal of molecules, the gap in r²SCAN+rVV10 was typically 35 to 45% narrower than by G₀W₀ in our tests."], "structure": {"cell": {"a": 7.28, "b": 8.64, "c": 10.063, "alpha": 83.9, "beta": 87.26, "gamma": 88.91}, "sites": [["C", "2i", 0.0126, 0.1389, 0.059], ["C", "2i", 0.1158, 0.876, 0.0366], ["C", "2i", 0.1284, 0.0137, 0.0955], ["C", "2i", 0.3325, 0.49, 0.5736], ["C", "2i", 0.4085, 0.3609, 0.5189], ["C", "2i", 0.4243, 0.6303, 0.5541], ["H", "2i", 0.0223, 0.2473, 0.1032], ["H", "2i", 0.231, 0.0219, 0.1681], ["H", "2i", 0.2034, 0.4802, 0.6312], ["H", "2i", 0.3674, 0.7319, 0.5964], ["P", "2i", 0.1569, 0.1786, 0.4196], ["P", "2i", 0.2052, 0.6223, 0.2128], ["P", "2i", 0.3336, 0.0791, 0.6648], ["P", "2i", 0.4277, 0.7109, 0.9743], ["N", "2i", 0.2425, 0.7508, 0.0751], ["N", "2i", 0.3089, 0.2168, 0.534], ["F", "2i", 0.0151, 0.551, 0.1768], ["F", "2i", 0.0346, 0.3335, 0.4156], ["F", "2i", 0.1119, 0.7383, 0.3096], ["F", "2i", 0.2771, 0.2363, 0.2873], ["F", "2i", 0.3266, 0.6681, 0.8464], ["F", "2i", 0.3142, 0.1844, 0.7848], ["F", "2i", 0.4697, 0.885, 0.9145], ["F", "2i", 0.4463, 0.9278, 0.3379]], "relaxed_in": "r²SCAN+rVV10", "before_relaxation": {"source": "a measured one from the Crystallography Open Database", "space_group": "P-1", "cell": {"a": 7.703, "b": 8.881, "c": 9.979, "alpha": 84.5, "beta": 88.23, "gamma": 88.81}, "sites": [["C", "2i", 0.0317, 0.1421, 0.0418], ["C", "2i", 0.1095, 0.8796, 0.0374], ["C", "2i", 0.1415, 0.0203, 0.0789], ["C", "2i", 0.3461, 0.4975, 0.5776], ["C", "2i", 0.406, 0.3687, 0.5206], ["C", "2i", 0.4404, 0.6297, 0.5566], ["H", "2i", 0.0528, 0.239, 0.0701], ["H", "2i", 0.2386, 0.0336, 0.1327], ["H", "2i", 0.2413, 0.4951, 0.6304], ["H", "2i", 0.4003, 0.7185, 0.5947], ["P", "2i", 0.1509, 0.197, 0.4296], ["P", "2i", 0.1965, 0.6406, 0.2206], ["P", "2i", 0.3342, 0.0955, 0.6666], ["P", "2i", 0.3944, 0.7066, 0.975], ["N", "2i", 0.2276, 0.7547, 0.0766], ["N", "2i", 0.3045, 0.2318, 0.5392], ["F", "2i", 0.0073, 0.5847, 0.1973], ["F", "2i", 0.0454, 0.3521, 0.4248], ["F", "2i", 0.1342, 0.7638, 0.3157], ["F", "2i", 0.2566, 0.2407, 0.293], ["F", "2i", 0.2916, 0.6809, 0.8448], ["F", "2i", 0.3526, 0.1976, 0.7858], ["F", "2i", 0.455, 0.8703, 0.921], ["F", "2i", 0.4635, 0.9346, 0.3515]]}}, "values": {"formation_energy_eV_per_atom": -1.107, "energy_above_hull_meV_per_atom": 216, "cohesive_energy_eV_per_atom": 4.71, "band_gap_eV": 4.32, "gap_is_direct": false, "least_direct_gap_eV": 4.38, "density_g_per_cm3": 2.01, "volume_Å3_per_atom": 13.1, "magnetic_order": "none", "covalent_groups_of_non_metals_per_formula_unit": {"C6H4F8N2P4": 1}, "dimensions_of_bonding": 0, "is_polar": false, "nearest_neighbours_Å": {"C–H": 1.08, "C–C": 1.39, "C–N": 1.44, "P–F": 1.59}, "neighbours": {"C1, C3, C4 and C6": "1 H at 1.08 Å and 2 C at 1.39 Å (C–C–C 119 to 120°)", "C2 and C5": "2 C at 1.39 Å and 1 N at 1.44 Å", "H1, H2, H3 and H4": "1 C at 1.08 Å", "P1, P2, P3 and P4": "2 F at 1.59 to 1.60 Å and 1 N at 1.69 to 1.70 Å", "N1 and N2": "1 C at 1.44 Å and 2 P at 1.69 to 1.70 Å", "F1, F2, F3, F4, F5, F6, F7 and F8": "1 P at 1.59 to 1.60 Å"}, "lowest_mixture_of_other_formulas": [{"formula": "PNH3F5", "space_group": "P2_1/c", "share_of_atoms": 0.556, "formation_energy_eV_per_atom": -1.989, "structure_is_from": "the Materials Project"}, {"formula": "C", "share_of_atoms": 0.25}, {"formula": "PNF2", "space_group": "Cmc2_1", "share_of_atoms": 0.111, "formation_energy_eV_per_atom": -1.964, "structure_is_from": "the Materials Project"}, {"formula": "P", "share_of_atoms": 0.083}], "energy_above_that_mixture_meV_per_atom": 216}, "measured": ["Measured at 100 K: a = 7.703 Å, b = 8.881 Å, c = 9.979 Å, α = 84.50°, β = 88.23° and γ = 88.81° (Inorganic Chemistry, 2008; COD 4305764). The relaxed volume is 7.4% smaller. In the measured cell, the relaxed fractional coordinates put the farthest atom 0.41 Å from its measured place.", "Measured: volume 14.15 Å³/atom (100 K, diffraction)."], "notes_on_the_results": {"notes": ["DFT reaches this structure both by itself and after a learned potential has taken the relaxation's first steps. No distortion of lower symmetry was looked for, except any that an order of spins or orbitals brings, so the crystal may be unstable against one.", "Its volume ends 7% smaller than in the measured structure from which it began. The calculation leaves out thermal and zero-point expansion.", "Through its 1 N and 2 F, each P shares a corner with 1 P (P–N–P 116°). That count leaves out C.", "The strongest bonds, judged by their lengths, form separate C₆H₄P₄N₂F₈ groups, and the shortest contact between those is H–F at 2.35 Å. Between atoms other than H it is F–F at 2.82 Å.", "The relaxed crystal is itself among the listed phases, and the Materials Project or the COD lists a sample in its space group.", "No moments survive from a start with parallel spins.", "The band gap is indirect, from the zone-boundary point k = (0, 0.5, 0.5) to Γ. The least direct gap lies at a point near k = (0.05, −0.17, 0.06). Here k is in the reciprocal axes of the conventional cell."]}, "run_times": {"relaxation_and_ground_state": ["The learned potential PET-MAD, first guess at the structure, which DFT may not use (48 atoms): 36 s on 4 vCPUs (Intel Xeon).", "r²SCAN+rVV10 single point, 2 runs (48 atoms, 18 k-points, spin-polarised): 13 to 21 s each on 16 vCPUs.", "r²SCAN+rVV10 relaxation, 5 runs (48 atoms): from 14 s (18 k-points, 2 steps) to 37 s (18 k-points, 14 steps) on 16 vCPUs, summing to 2.1 min.", "r²SCAN+rVV10 single point with band energies, 3 runs (48 atoms, 18 k-points): from 14 s (bands at 15 k-points) to 62 s (bands at 95 k-points) on 16 vCPUs, summing to 93 s.", "Together these used 70 vCPU-minutes."]}}